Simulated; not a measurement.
{"material": "Gd₃Si₅ on GaSb(001)", "family": "semiconductors under one contact", "design": {"semiconductor": "GaSb", "face": "(001)", "contact": "Gd3Si5"}, "name": "Gd₃Si₅ on GaSb(001)", "semiconductor": "GaSb", "semiconductor_face": "(001)", "contact": "Gd3Si5", "contact_structure": "AlB₂ type with ordered vacancies", "contact_space_group": "P-62m", "spin": "none, so any magnetic order is left out", "terminating_element": null, "segregated_element": null, "method": "Periodic cells of alternating semiconductor and contact, each with two interfaces and its own orientation of the contact, which takes the strain. The learned potential PET-MAD chose each cell's endings and arrangement. Our DFT code then relaxed all but the semiconductor's middle in r²SCAN (PAW, 480 eV). A barrier joins r²SCAN's Fermi level to the bulk's HSE06 band edges through the electrostatic potential in that middle, with spin–orbit coupling in the valence edge. It and the interface energy are means of the cell's two interfaces. The interface energy is against the bulk semiconductor and the strained contact, whose strain energy is the learned potential's, at the chemical potentials given, which are in the middle of any range that is left free, and against the pure element for any added atoms. That with no reservoir has each cell at the potentials that favour it least, of those that the two crystals allow. A relaxation has settled once its forces are under 0.12 eV/Å and the next step promises under 0.03 eV, or once they are under 0.35 eV/Å and two steps have gained under 0.03 eV.", "check_against_measurements": {"summary": "The calculated electron barriers were compared with 84 published values, for cleanly laid metals and a few silicides on 16 semiconductors, and their difference between two semiconductors under one contact was 0.42 eV off (root mean square), or 0.38 eV without two partly finished cases. Diamond, SiC, GaN and ZnO were then set aside, as their barriers had been 0.6 to 1.2 eV off in separate checks of changing the contact, and on the other eleven it was 0.30 eV off, against 0.58 eV for predicting none, with barriers that were 0.16 eV too low on average, and nearly 0.4 eV on ZnS, ZnTe and CdTe. The difference between two contacts on one III–V crystal was worse than predicting none, and so was that between two nitrides or other such compounds on Si or Ge. On Ge, counting a later comparison, six of the seven contacts that were calculated under 0.35 eV measure 0.49 to 0.60. The ordered alloys, InAs, GaSb, AlSb, AlP, BP, BAs, BeTe, CdSe, the polar faces of CdS, compound contacts on any of these but Si and Ge, hole barriers, interface energies and the effect of changing the face are unchecked.", "properties": {"electron barrier": {"bar": "missed, with an error in a change of 0.42 eV, against a bar of 0.40 and 1.50 for predicting no change, once two partly finished cases are counted", "least_change_taken_as_resolved": "0.45 eV"}}, "failed": {"a barrier's change between two contacts on one III–V crystal": "an error in a change of 0.22 eV, against a bar of 0.40 and 0.17 for predicting no change", "a barrier's change between two nitrides or other such compounds on Si or Ge": "an error in a change of 0.36 eV, against a bar of 0.40 and 0.26 for predicting no change"}}, "known_limit": "Where our DFT code holds a lanthanide's 4f shell in the core, it uses pslibrary's PAW files with an added f projector. That projector was set by agreement with VASP, so a repeat in VASP isn't wholly independent.", "notes": ["with one cell, the barrier is that of the arrangement found, and another search could give a different one", "the 4f electrons of Gd are held in the core, as for a trivalent atom", "every interface is clean and at 0 K; the search lets the outer 3 to 4 Å of each crystal mix, which for a reactive metal can take up most or all of the contact, as that may be only 11 Å thick", "the search is short and can miss the lowest arrangement, and the barriers have no image lowering or band bending", "the k-mesh is shifted to leave out the zone's centre, so states at a band's very edge aren't sampled; a negative barrier means that the Fermi level lies in the band, and its size is rough", "VASP supplied the band edges' small steps from the k-mesh to the true extrema, and the spin–orbit shift", "the learned potential was given Y in place of Gd"], "caution": "Some of these results are doubtful; see the notes after them.", "electron_barrier_eV": 0.25, "hole_barrier_eV": 0.28, "hse06_band_gap_eV": 0.54, "interface_energy_J_per_m2": 0.28, "interface_energy_with_no_reservoir_J_per_m2": 0.61, "values_are": "means over the cells", "cells_without_a_result": 0, "barrier_standard_error_eV": 0.28, "barrier_standard_error_is": "from the difference between a cell's two interfaces", "chemical_potentials_against_the_elements_eV": {"Ga": -0.23, "Sb": -0.23, "Gd": -0.98, "Si": -0.59}, "cells": [{"contact_face": "(10-10)", "contact_strains_percent": [3.7, -2.9], "area_angstrom2": 112.8, "formula": "Ga46Gd39Sb48Si58", "electron_barrier_eV": 0.25, "hole_barrier_eV": 0.28, "interface_energy_J_per_m2": 0.28, "rough_electron_barriers_at_the_semiconductors_upper_and_lower_faces_from_the_field_in_its_middle_eV": [0.53, -0.02], "k_mesh": [4, 2, 1], "largest_force_eV_per_angstrom": 0.074, "relaxation_settled": true, "thickest_mixed_layer_angstrom": 1.2, "contact_atoms": 97, "contact_atoms_over_3.6_angstrom_from_the_semiconductors": 74, "structure_from_the_learned_potential": {"lattice_angstrom": [[8.672, 0.0, 0.0], [0.0, 13.008, 0.0], [-4.328, 3.256, 42.002]], "species": ["Si", "Si", "Si", "Si", "Si", "Si", "Si", "Si", "Gd", "Gd", "Gd", "Gd", "Si", "Si", "Si", "Si", "Gd", "Gd", "Si", "Si", "Si", "Si", "Gd", "Gd", "Ga", "Ga", "Ga", "Ga", "Gd", "Sb", "Sb", "Sb", "Sb", "Sb", "Sb", "Ga", "Ga", "Ga", "Ga", "Ga", "Ga", "Sb", "Sb", "Sb", "Sb", "Sb", "Sb", "Ga", "Ga", "Ga", "Ga", "Ga", "Ga", "Sb", "Sb", "Sb", "Sb", "Sb", "Sb", "Ga", "Ga", "Ga", "Ga", "Ga", "Ga", "Sb", "Sb", "Sb", "Sb", "Sb", "Sb", "Ga", "Ga", "Ga", "Ga", "Ga", "Ga", "Sb", "Sb", "Sb", "Sb", "Sb", "Sb", "Ga", "Ga", "Ga", "Ga", "Ga", "Ga", "Sb", "Sb", "Sb", "Sb", "Sb", "Sb", "Ga", "Ga", "Ga", "Ga", "Ga", "Ga", "Sb", "Sb", "Sb", "Sb", "Sb", "Sb", "Ga", "Ga", "Ga", "Ga", "Ga", "Ga", "Sb", "Sb", "Sb", "Gd", "Gd", "Sb", "Sb", "Sb", "Si", "Gd", "Gd", "Gd", "Gd", "Si", "Si", "Si", "Si", "Si", "Si", "Si", "Si", "Si", "Gd", "Gd", "Gd", "Gd", "Gd", "Gd", "Gd", "Gd", "Si", "Si", "Si", "Si", "Si", "Si", "Si", "Si", "Gd", "Gd", "Gd", "Gd", "Si", "Si", "Si", "Si", "Si", "Si", "Si", "Si", "Si", "Si", "Si", "Si", "Gd", "Gd", "Gd", "Gd", "Gd", "Gd", "Gd", "Gd", "Si", "Si", "Si", "Si", "Si", "Si", "Si", "Si", "Gd", "Gd", "Gd", "Gd", "Si", "Si", "Si", "Si"], "cartesian_positions_angstrom": [[4.348, 1.233, -15.381], [8.683, 1.241, -15.408], [8.68, 7.767, -15.488], [4.344, 7.788, -15.52], [4.348, 5.423, -15.016], [0.012, 5.406, -14.988], [4.343, 11.859, -14.943], [0.007, 11.857, -14.947], [2.173, 9.655, -14.905], [6.514, 9.655, -14.904], [2.18, 3.276, -14.866], [6.51, 3.278, -14.868], [0.009, 2.034, -13.164], [0.011, 8.41, -13.168], [4.347, 8.416, -13.188], [4.346, 2.031, -13.085], [6.532, 0.041, -13.19], [2.157, 0.039, -13.191], [0.006, 4.376, -12.874], [4.344, 4.418, -12.898], [0.006, 10.773, -12.807], [4.341, 10.779, -12.802], [2.179, 6.454, -12.828], [6.512, 6.454, -12.827], [6.511, 10.59, -11.47], [2.169, 10.591, -11.468], [5.558, 2.233, -10.861], [3.1, 2.242, -10.882], [8.669, 2.247, -10.388], [2.186, 8.364, -10.12], [6.493, 8.365, -10.12], [6.497, 12.878, -9.921], [2.182, 12.882, -9.924], [2.192, 4.636, -10.09], [6.484, 4.632, -10.09], [0.002, 8.637, -8.611], [4.338, 8.631, -8.552], [-0.0, 4.529, -8.447], [4.336, -0.022, -8.313], [0.003, 12.915, -8.322], [4.336, 4.446, -8.454], [4.336, 2.23, -6.929], [4.336, 6.558, -6.873], [4.337, 10.759, -6.908], [0.001, 2.221, -6.947], [-0.0, 6.595, -6.877], [0.001, 10.733, -6.914], [6.504, 10.84, -5.366], [6.504, 2.168, -5.366], [6.504, 6.504, -5.366], [2.168, 10.84, -5.366], [2.168, 2.168, -5.366], [2.168, 6.504, -5.366], [6.504, 13.008, -3.833], [6.504, 4.336, -3.833], [6.504, 8.672, -3.833], [2.168, 13.008, -3.833], [2.168, 4.336, -3.833], [2.168, 8.672, -3.833], [0.0, 8.672, -2.3], [0.0, 0.0, -2.3], [0.0, 4.336, -2.3], [4.336, 8.672, -2.3], [4.336, 0.0, -2.3], [4.336, 4.336, -2.3], [0.0, 10.84, -0.766], [0.0, 2.168, -0.766], [0.0, 6.504, -0.766], [4.336, 10.84, -0.766], [4.336, 2.168, -0.766], [4.336, 6.504, -0.766], [2.168, 6.504, 0.766], [2.168, 10.84, 0.766], [2.168, 2.168, 0.766], [6.504, 6.504, 0.766], [6.504, 10.84, 0.766], [6.504, 2.168, 0.766], [2.168, 8.672, 2.3], [2.168, 13.008, 2.3], [2.168, 4.336, 2.3], [6.504, 8.672, 2.3], [6.504, 13.008, 2.3], [6.504, 4.336, 2.3], [4.336, 4.336, 3.833], [4.336, 8.672, 3.833], [4.336, 0.0, 3.833], [0.0, 4.336, 3.833], [0.0, 8.672, 3.833], [0.0, 0.0, 3.833], [4.336, 6.504, 5.366], [4.336, 10.84, 5.366], [4.336, 2.168, 5.366], [0.0, 6.504, 5.366], [0.0, 10.84, 5.366], [0.0, 2.168, 5.366], [6.504, 2.143, 6.924], [6.499, 6.508, 6.915], [6.504, 10.858, 6.924], [2.167, 2.118, 6.903], [2.172, 6.507, 6.904], [2.167, 10.874, 6.903], [2.237, 4.299, 8.385], [2.218, 8.705, 8.404], [6.44, 4.324, 8.435], [6.462, 8.684, 8.448], [2.428, 12.998, 8.499], [6.248, 13.002, 8.502], [0.003, 12.999, 9.552], [0.021, 4.351, 9.787], [0.021, 8.744, 9.865], [4.324, 8.614, 10.061], [4.317, 4.391, 10.08], [4.07, 6.511, 11.303], [0.145, 6.51, 11.362], [0.009, 2.256, 11.476], [0.01, 10.776, 11.606], [6.456, 12.989, 11.626], [2.231, 12.994, 11.631], [4.344, 10.71, 11.792], [4.347, 2.248, 11.766], [6.359, 6.384, 12.782], [2.24, 6.405, 12.909], [2.163, 3.394, 13.648], [2.172, 9.401, 13.617], [6.544, 3.288, 13.699], [6.527, 9.486, 13.664], [0.013, 0.357, 13.738], [4.346, 10.928, 15.266], [0.022, 10.92, 15.26], [0.01, 4.411, 15.398], [4.352, 4.369, 15.433], [4.347, 1.97, 15.425], [0.023, 2.035, 15.528], [0.01, 8.512, 15.525], [4.347, 8.531, 15.527], [6.525, -0.028, 15.729], [2.171, -0.025, 15.729], [2.177, 6.471, 15.772], [6.523, 6.477, 15.82], [6.521, 9.727, 17.384], [6.506, 3.208, 17.421], [2.178, 9.725, 17.375], [2.196, 3.209, 17.415], [0.011, 11.848, 17.498], [0.016, 5.342, 17.58], [4.348, 11.833, 17.507], [4.348, 5.356, 17.585], [0.02, 1.206, 17.815], [0.02, 7.731, 17.848], [4.353, 1.194, 17.783], [4.353, 7.745, 17.863], [6.513, 12.843, 19.397], [6.522, 6.334, 19.433], [2.186, 12.842, 19.396], [2.179, 6.336, 19.429], [0.019, 10.334, 19.386], [0.02, 3.806, 19.438], [4.352, 10.337, 19.398], [4.353, 3.807, 19.44], [0.017, 1.225, 20.963], [0.017, 7.724, 20.963], [4.352, 1.237, 20.949], [4.352, 7.724, 20.957], [0.013, 11.85, 21.282], [0.015, 5.341, 21.325], [4.349, 11.857, 21.284], [4.35, 5.339, 21.319], [6.519, 3.232, 21.429], [6.518, 9.739, 21.388], [2.182, 3.232, 21.429], [2.183, 9.739, 21.389], [6.521, 12.984, 23.106], [6.52, 6.479, 23.13], [2.181, 12.984, 23.106], [2.184, 6.479, 23.129], [0.014, 2.085, 23.23], [0.014, 8.6, 23.208], [4.35, 2.081, 23.229], [4.35, 8.598, 23.208], [0.021, 4.469, 23.603], [0.02, 10.984, 23.543], [4.356, 4.466, 23.583], [4.356, 10.983, 23.534], [6.521, 3.053, 25.126], [6.516, 9.591, 25.094], [2.183, 3.053, 25.127], [2.188, 9.591, 25.093], [0.018, 0.582, 25.137], [0.018, 7.138, 25.131], [4.354, 0.574, 25.135], [4.355, 7.134, 25.132]]}, "structure_relaxed_in_r2scan": {"lattice_angstrom": [[8.672, 0.0, 0.0], [0.0, 13.008, 0.0], [-4.33, 3.262, 42.072]], "species": ["Si", "Si", "Si", "Si", "Si", "Si", "Si", "Si", "Gd", "Gd", "Gd", "Gd", "Si", "Si", "Si", "Si", "Gd", "Gd", "Si", "Si", "Si", "Si", "Gd", "Gd", "Ga", "Ga", "Ga", "Ga", "Gd", "Sb", "Sb", "Sb", "Sb", "Sb", "Sb", "Ga", "Ga", "Ga", "Ga", "Ga", "Ga", "Sb", "Sb", "Sb", "Sb", "Sb", "Sb", "Ga", "Ga", "Ga", "Ga", "Ga", "Ga", "Sb", "Sb", "Sb", "Sb", "Sb", "Sb", "Ga", "Ga", "Ga", "Ga", "Ga", "Ga", "Sb", "Sb", "Sb", "Sb", "Sb", "Sb", "Ga", "Ga", "Ga", "Ga", "Ga", "Ga", "Sb", "Sb", "Sb", "Sb", "Sb", "Sb", "Ga", "Ga", "Ga", "Ga", "Ga", "Ga", "Sb", "Sb", "Sb", "Sb", "Sb", "Sb", "Ga", "Ga", "Ga", "Ga", "Ga", "Ga", "Sb", "Sb", "Sb", "Sb", "Sb", "Sb", "Ga", "Ga", "Ga", "Ga", "Ga", "Ga", "Sb", "Sb", "Sb", "Gd", "Gd", "Sb", "Sb", "Sb", "Si", "Gd", "Gd", "Gd", "Gd", "Si", "Si", "Si", "Si", "Si", "Si", "Si", "Si", "Si", "Gd", "Gd", "Gd", "Gd", "Gd", "Gd", "Gd", "Gd", "Si", "Si", "Si", "Si", "Si", "Si", "Si", "Si", "Gd", "Gd", "Gd", "Gd", "Si", "Si", "Si", "Si", "Si", "Si", "Si", "Si", "Si", "Si", "Si", "Si", "Gd", "Gd", "Gd", "Gd", "Gd", "Gd", "Gd", "Gd", "Si", "Si", "Si", "Si", "Si", "Si", "Si", "Si", "Gd", "Gd", "Gd", "Gd", "Si", "Si", "Si", "Si"], "cartesian_positions_angstrom": [[4.346, 1.226, -15.355], [8.683, 1.237, -15.454], [8.681, 7.802, -15.54], [4.345, 7.802, -15.565], [4.346, 5.446, -15.058], [0.011, 5.456, -15.011], [4.346, 11.864, -14.974], [0.01, 11.873, -14.986], [2.182, 9.686, -14.937], [6.509, 9.686, -14.937], [2.183, 3.286, -14.914], [6.51, 3.285, -14.914], [0.01, 2.01, -13.227], [0.009, 8.394, -13.209], [4.345, 8.378, -13.219], [4.347, 2.052, -13.094], [6.521, 0.022, -13.234], [2.17, 0.022, -13.234], [0.009, 4.34, -12.943], [4.346, 4.427, -12.963], [0.009, 10.756, -12.866], [4.345, 10.751, -12.864], [2.17, 6.426, -12.784], [6.521, 6.426, -12.785], [6.516, 10.598, -11.509], [2.172, 10.601, -11.507], [5.563, 2.2, -10.875], [3.106, 2.202, -10.891], [8.674, 2.317, -10.474], [2.185, 8.39, -10.122], [6.498, 8.388, -10.122], [6.496, 12.869, -9.901], [2.187, 12.871, -9.9], [2.224, 4.601, -10.08], [6.454, 4.601, -10.081], [0.005, 8.672, -8.616], [4.341, 8.652, -8.56], [0.003, 4.496, -8.429], [4.341, -0.034, -8.289], [0.005, 12.959, -8.301], [4.338, 4.423, -8.421], [4.337, 2.221, -6.906], [4.336, 6.566, -6.884], [4.337, 10.747, -6.892], [0.001, 2.236, -6.913], [0.001, 6.61, -6.896], [0.001, 10.746, -6.907], [6.504, 10.84, -5.366], [6.504, 2.168, -5.366], [6.504, 6.504, -5.366], [2.168, 10.84, -5.366], [2.168, 2.168, -5.366], [2.168, 6.504, -5.366], [6.504, 13.008, -3.833], [6.504, 4.336, -3.833], [6.504, 8.672, -3.833], [2.168, 13.008, -3.833], [2.168, 4.336, -3.833], [2.168, 8.672, -3.833], [0.0, 8.672, -2.3], [0.0, 0.0, -2.3], [0.0, 4.336, -2.3], [4.336, 8.672, -2.3], [4.336, 0.0, -2.3], [4.336, 4.336, -2.3], [0.0, 10.84, -0.766], [0.0, 2.168, -0.766], [0.0, 6.504, -0.766], [4.336, 10.84, -0.766], [4.336, 2.168, -0.766], [4.336, 6.504, -0.766], [2.168, 6.504, 0.766], [2.168, 10.84, 0.766], [2.168, 2.168, 0.766], [6.504, 6.504, 0.766], [6.504, 10.84, 0.766], [6.504, 2.168, 0.766], [2.168, 8.672, 2.3], [2.168, 13.008, 2.3], [2.168, 4.336, 2.3], [6.504, 8.672, 2.3], [6.504, 13.008, 2.3], [6.504, 4.336, 2.3], [4.336, 4.336, 3.833], [4.336, 8.672, 3.833], [4.336, 0.0, 3.833], [0.0, 4.336, 3.833], [0.0, 8.672, 3.833], [0.0, 0.0, 3.833], [4.336, 6.504, 5.366], [4.336, 10.84, 5.366], [4.336, 2.168, 5.366], [0.0, 6.504, 5.366], [0.0, 10.84, 5.366], [0.0, 2.168, 5.366], [6.511, 2.156, 6.91], [6.503, 6.511, 6.914], [6.509, 10.846, 6.914], [2.16, 2.125, 6.884], [2.168, 6.512, 6.903], [2.161, 10.871, 6.89], [2.245, 4.292, 8.376], [2.222, 8.716, 8.403], [6.427, 4.322, 8.436], [6.448, 8.686, 8.454], [2.446, 13.006, 8.47], [6.239, 13.008, 8.469], [0.007, 12.99, 9.475], [0.025, 4.376, 9.773], [0.019, 8.737, 9.856], [4.309, 8.606, 10.072], [4.306, 4.392, 10.081], [4.087, 6.504, 11.306], [0.164, 6.513, 11.387], [0.011, 2.245, 11.497], [0.01, 10.772, 11.616], [6.43, 12.978, 11.584], [2.259, 12.981, 11.597], [4.346, 10.724, 11.781], [4.349, 2.241, 11.725], [6.371, 6.373, 12.79], [2.266, 6.396, 12.938], [2.175, 3.405, 13.638], [2.174, 9.361, 13.594], [6.535, 3.277, 13.697], [6.522, 9.462, 13.649], [0.006, 0.372, 13.721], [4.35, 10.892, 15.368], [0.019, 10.908, 15.292], [0.012, 4.385, 15.427], [4.352, 4.356, 15.456], [4.353, 1.974, 15.479], [0.024, 2.02, 15.548], [0.017, 8.5, 15.506], [4.35, 8.504, 15.513], [6.517, -0.031, 15.76], [2.182, -0.029, 15.748], [2.175, 6.474, 15.804], [6.531, 6.484, 15.85], [6.52, 9.75, 17.384], [6.513, 3.216, 17.437], [2.184, 9.747, 17.372], [2.193, 3.218, 17.428], [0.018, 11.85, 17.5], [0.02, 5.355, 17.587], [4.349, 11.846, 17.539], [4.352, 5.363, 17.592], [0.019, 1.191, 17.816], [0.019, 7.732, 17.832], [4.349, 1.194, 17.799], [4.351, 7.742, 17.85], [6.52, 12.819, 19.412], [6.525, 6.314, 19.446], [2.185, 12.818, 19.41], [2.18, 6.316, 19.44], [0.017, 10.369, 19.396], [0.017, 3.861, 19.453], [4.352, 10.367, 19.42], [4.352, 3.869, 19.461], [0.017, 1.209, 20.983], [0.017, 7.714, 21.0], [4.353, 1.216, 20.998], [4.353, 7.714, 20.993], [0.016, 11.841, 21.304], [0.018, 5.344, 21.35], [4.352, 11.848, 21.313], [4.351, 5.347, 21.351], [6.524, 3.249, 21.469], [6.524, 9.748, 21.426], [2.181, 3.249, 21.469], [2.18, 9.748, 21.427], [6.521, 12.995, 23.11], [6.516, 6.499, 23.13], [2.184, 12.995, 23.109], [2.188, 6.499, 23.131], [0.016, 2.092, 23.238], [0.016, 8.602, 23.233], [4.352, 2.091, 23.25], [4.352, 8.608, 23.228], [0.017, 4.463, 23.588], [0.017, 10.982, 23.554], [4.352, 4.462, 23.59], [4.353, 10.982, 23.554], [6.532, 3.051, 25.152], [6.509, 9.583, 25.108], [2.172, 3.05, 25.153], [2.194, 9.582, 25.108], [0.017, 0.608, 25.16], [0.016, 7.168, 25.156], [4.353, 0.605, 25.166], [4.352, 7.205, 25.181]]}}], "notes_on_the_results": {"notes": ["at electron barriers under 0.20 eV the Fermi level is inside r²SCAN's own conduction band, whose electrons may hold the barrier up", "the search could add or remove atoms at the chemical potentials given, as if from a reservoir, and the interface energy includes what that gained; had the two crystals been their only source, with pure elements left over, the same cells would give 0.61 J/m², or less if those elements reacted in turn", "the calculated gap is 0.2 to 0.4 eV narrower than the measured one"]}, "run_times": ["structure search with the learned potential PET-MAD (191 atoms): 1,006 s on 16 vCPUs (AMD EPYC).", "r²SCAN relaxation in our DFT code (191 atoms): 1,087 s on 60 vCPUs (Intel Xeon).", "r²SCAN single point in our DFT code (191 atoms): 1,157 s on 60 vCPUs (Intel Xeon)."]}